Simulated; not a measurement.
{"formula": "MgIn2S4", "space_group": "R-3m", "property": "spin–orbit splittings at the band edges", "method": {"name": "r²SCAN with spin–orbit coupling", "program": "dft", "known_error": "In our tests on 11 semiconductors with no atom heavier than tellurium, r²SCAN's split-off energies were typically 5% under the measured ones (in Carrier and Wei, arXiv:cond-mat/0403409), while its gaps are usually too narrow, and its spin splittings have had only one test against measurement (Sakano et al., arXiv:1205.3005)."}, "notes": ["The bands, and so the gap, were made self-consistent with spin–orbit coupling, with no atom moved.", "The crystal has an inversion, which with time reversal keeps every level twofold, so no band's spins are split.", "The remaining notes are on the crystal's structure and ground state.", "The gap in r²SCAN+rVV10 is typically 20 to 30% too narrow, by our tests."], "values": {"r²SCAN_gap_without_the_coupling_eV": 1.5, "r²SCAN_gap_with_the_coupling_eV": 1.47, "valence_top_at": "Γ", "conduction_bottom_at": "Γ", "valence_spin_splitting_meV": 0, "valence_spin_splitting_coefficient_α_eV_Å": 0, "conduction_spin_splitting_meV": 0, "conduction_spin_splitting_coefficient_α_eV_Å": 0}, "structure": {"cell": {"a": 3.895, "c": 37.838}, "sites": [["Mg", "3a", 0, 0, 0], ["In", "6c", 0, 0, 0.2363], ["S", "6c", 0, 0, 0.1266], ["S", "6c", 0, 0, 0.2992]], "relaxed_in": "r²SCAN+rVV10", "starting_structure": "a calculated one from the Alexandria database"}, "ground_state": {"method": "r²SCAN+rVV10", "program": "dft", "energy_above_hull_meV_per_atom": 38, "magnetic_order": "none"}, "notes_on_the_results": {"notes": ["Without the coupling, neither edge is a threefold level that lies clear of the other bands, so no split-off energy is given.", "The remaining notes are on the crystal's structure and ground state.", "The crystal lies 38 meV per atom above another structure of this formula, one from the Materials Project in space group Fd-3m."]}, "run_times": {"this_property": ["r²SCAN single point, 2 runs (7 atoms): 6 s (100 k-points) and 8 s (256 k-points) on 4 vCPUs (Intel Xeon).", "r²SCAN single point with band energies, 2 runs (7 atoms, 100 k-points): 5 s (bands at 3 k-points) and 8 s (bands at 59 k-points) on 4 vCPUs (Intel Xeon).", "r²SCAN+SOC single point with band energies (7 atoms, 100 k-points, with a search for the band edges over many further k-points): 12 s on 16 vCPUs (Intel Xeon).", "Together these used 5.0 vCPU-minutes."]}}